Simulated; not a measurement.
{"formula": "K3(SeO4)F", "space_group": "I4/mcm", "property": "point defect", "of": {"defect": "interstitial K"}, "method": {"name": "r²SCAN supercell at one k-point, searched from several starting structures in PBEsol, corrected for its size, and set against HSE06's band edges", "program": "VASP 6.6.1, with our DFT code for the band edges and the permittivity, and pydefect 0.10.1 for the correction"}, "notes": ["Charges from +1 to −1 were calculated, in a supercell of 72 atoms whose images lie 10.3 Å apart. There, at one mean-value k-point, away from Γ, VASP relaxed six defect structures with PBEsol, and then, with r²SCAN, the best at each charge that the defect held. A relaxation stops, often at its first step in the second functional, once it is predicted to gain under 4 meV more in the first or 8 meV in the second, and that gain is counted. One that runs out of steps may have up to 50 meV left. The size correction (after Kumagai and Oba) uses a static permittivity of 6.5 to 8.8 by axis.", "Only its likeliest places were calculated, so a lower one may have been missed. Only the nearest neighbours are listed, so longer bonds may be left out.", "The remaining notes are on the crystal's structure and ground state.", "The gap in r²SCAN is typically 20 to 30% too narrow, by our tests."], "caution": "Some of these results are doubtful; see the notes after them.", "structure": {"cell": {"a": 7.282, "c": 11.429}, "sites": [["K", "4a", 0, 0, 0.25], ["K", "8h", 0.1875, 0.6875, 0], ["Se", "4b", 0, 0.5, 0.25], ["O", "16l", 0.1286, 0.6286, 0.3356], ["F", "4c", 0, 0, 0]], "relaxed_in": "r²SCAN", "starting_structure": "a calculated one from the Materials Project"}, "values": {"stable_charges": null, "transition_levels": null, "formation_energy_with_fermi_level_at_valence_band_top_eV": null, "formation_energy_with_fermi_level_in_mid_gap_eV": null}, "ground_state": {"method": "r²SCAN", "program": "our DFT code", "energy_above_hull_meV_per_atom": 0, "magnetic_order": "none"}, "notes_on_the_results": {"notes": ["The band edges are HSE06's, by our DFT code, 6.2 eV apart. Aligned by the mean electrostatic potential, HSE06's valence-band top lies 0.85 eV below r²SCAN's, and its conduction-band bottom 0.42 eV above r²SCAN's, whose gap is 4.94 eV with the supercell's settings. Unless it is said below, a deep level stays put while those edges move, so its depth changes by that edge's shift.", "The defect's levels aren't settled, since at a charge of −1 the whole cell rearranged. Started from the same rearrangement, the perfect supercell gains nothing that matters in PBEsol, so the rearrangement is the defect's own, and reaches too far for this cell.", "The study goes on without counting those runs of the defect, so none of the numbers below is settled. That leaves no calculated state at a charge of −1, though one there may be stable. It may lie far lower, so any formation energy below may be far too high, and any charge beyond those that were calculated is a guess. As the Fermi level rises through the gap, the defect's charge goes from +1 to 0. (+1/0) lies 3.94 eV above the valence-band top and 2.27 eV below the conduction-band bottom: its electron traps itself on and around one O (one with 5 K and 1 Se neighbours). That comes from the closed shell's own orbital, counted from the band edge, which avoids the self-interaction that spreads such a carrier. This level moves with that edge, so HSE06's shift is no part of its depth. In our tests an electron that spreads this far over its neighbours came out up to 1 eV deeper than in HSE06, where that charge often wasn't stable.", "At a charge of +1, it has 1 F at 2.35 Å, 4 O at 2.54 to 2.81 Å and 1 K at 2.66 Å, and one K atom has moved 1.3 Å away from it. At a charge of 0 the defect has the trapped electron. 29% of its orbital is on one O, with 37% in all on two more O and 23% on one Se nearby. The first O's bond to Se, of 1.66 Å, lengthens by 0.16 Å, and its 5 bonds to K, of 2.74 to 3.14 Å, change by between −0.32 and +0.55 Å. The O moves 0.58 Å relative to those neighbours.", "Formation energy, not settled: 1.35 eV with the Fermi level in mid-gap (−1.76 eV at the valence-band top and 2.19 eV at the conduction-band bottom), under the conditions of growth that favour the defect most, with a chemical potential, counted from the element at 0 K, of −1.33 eV for K, in equilibrium with solid KF from the Materials Project, solid K₆(SeO₅)(SeO₄) from the Materials Project and solid K₂SeO₃ (structure by analogy). Under the conditions that favour it least, it costs 1.72 eV more. Where the energy is below zero, the defect would form until it had moved the Fermi level.", "At a charge of 0 the defect can capture a hole from the valence-band top, which frees 3.94 eV. Its luminescence isn't settled, since its levels aren't, so these numbers are only for information. The atoms then move, by 5.8 amu^½ Å in mass-weighted distance, and give 2.49 eV to phonons, so the emission peaks at 1.46 eV. Of that relaxation, 0.44 eV is the correction for the cell's size, mostly for the ions' polarisation beyond it. The motion and its forces are only those within the cell. By the forces that set off that motion, the phonons' mean energy is 49 meV, and so the Huang–Rhys factor is 51. That makes the band 0.82 eV wide at half its height in the cold, and 0.96 eV at 300 K. The two states' parabolas cross 0.21 eV up, which is the classical barrier to capture without light. Any error in HSE06's gap passes into these energies.", "At a charge of −1 at least one starting structure didn't settle, or rearranged the whole cell, and is left out.", "These further numbers aren't settled. A state at a charge of −1 isn't counted, since the whole cell rearranged. If it is counted, then by r²SCAN's own states, at +1, 0 and −1, without the trapped one, (+1/−1) lies 1.19 eV below the conduction-band bottom."], "on_the_method": {"known_error": "This sort of defect wasn't checked systematically, but donors' levels deeper than 0.1 eV were 0.4 eV from measured ones on average, and anion vacancies' 0.6 eV; formation energies were 0.5 eV off for Schottky and Frenkel pairs, nearly all in halides, and a like calculation of neutral oxygen vacancies was 0.8 eV off."}}, "run_times": {"this_property": ["Our DFT code, r²SCAN single point (18 atoms, 32 k-points): 11 s on 4 vCPUs (Intel Xeon).", "Our DFT code, HSE06 single point (18 atoms, 16 k-points): 21 s on 16 vCPUs (Intel Xeon).", "Our DFT code, r²SCAN single point with band energies (18 atoms, 75 k-points, bands at 4 k-points): 14 s on 4 vCPUs (Intel Xeon).", "Our DFT code, r²SCAN DFPT Γ-point phonons, permittivity and Born charges with their ground state (18 atoms, 32 k-points, further k-points of its own for the field's response): 17 s on 16 vCPUs (AMD EPYC).", "pydefect, finite-size charge corrections, 14 runs: 2 to 5 s each on 4 vCPUs, summing to 42 s.", "Its runs, timed or not, include those on the perfect crystal, and any on an element, but not those behind its hull of competing phases."]}}